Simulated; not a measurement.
{"formula": "FePS3", "space_group": "C2/m", "property": "a calculation that gave no result", "of": "relaxed structure and ground state", "method": {"name": "OFR2", "program": "VASP 6.6.1", "in_general": "The crystal is relaxed with density functional theory in VASP, a plane-wave PAW code, using OFR2, a meta-GGA functional that takes the density's Laplacian in place of the orbitals' kinetic energy, with spin. DFT starts from a learned potential's guess (PET-MAD or PET-OMat) where that lies near the starting structure, and from the starting structure too where the guess goes far. A few collinear magnetic orders are tried wherever a moment survives, and the relaxation keeps the starting symmetry unless such an order lowers it. All this is at 0 K, for perfectly ordered crystals, without zero-point energy, spin–orbit coupling, a Hubbard U or long-range dispersion forces. VASP gives the energies, forces and stresses, and our own optimiser moves the atoms and the cell, with the stress corrected for the finite cutoff. In our tests 14 of 17 magnets with up to four atoms gave a result, for 4 to 38 core-hours each, and most larger ones hadn't after three hours on 16 CPUs. Its stress missed its energy's slope by enough to move the volumes of elemental H, Mn and Fe by 4 to 5%, and its forces on Zr were noisy by up to 0.08 eV/Å. Two elements that it doesn't take here converged in it to energies that seem too low by over 0.1 eV per atom, and a compound could do the same."}, "notes": ["Its times may leave out other runs that it had begun."], "structure": {"relaxed_in": null, "starting_structure": "a measured one from the Crystallography Open Database", "before_relaxation": {"space_group": "C2/m", "cell": {"a": 5.934, "b": 10.28, "c": 6.772, "beta": 107.2}, "sites": [["Fe", "4g", 0, 0.1672, 0], ["P", "4i", 0.4429, 0, 0.8292], ["S", "4i", 0.2508, 0, 0.2474], ["S", "8j", 0.2481, 0.3341, 0.2479]]}}, "notes_on_the_results": {"notes": ["The electrons did not reach self-consistency."]}, "run_times": {"this_calculation": ["VASP, OFR2 single point, 8 runs (10 atoms, light settings): from 91 s (48 k-points) to 8.6 min (24 k-points, spin-polarised) on 4 vCPUs, summing to 46 min.", "VASP, OFR2 single point, 29 runs (spin-polarised): from 4.3 min (10 atoms, 180 k-points, light settings) to 2.1 h (20 atoms, 80 k-points, light settings) on 16 vCPUs, summing to 11 h.", "The learned potential PET-OMat, finite-difference Hessian to precondition DFT's relaxation, 17 runs: from 8 s (10 atoms) to 18 s (20 atoms) on 4 vCPUs, summing to 3.3 min.", "VASP, OFR2 relaxation, 9 runs (10 atoms): from 4.2 min (63 k-points, 3 steps) to 84 min (48 k-points, spin-polarised, 11 steps) on 16 vCPUs (AMD EPYC), summing to 6.0 h.", "VASP, OFR2 relaxation, 4 runs (spin-polarised): from 82 min to 3.5 h (both of those: 20 atoms, 32 k-points, 13 steps) on 32 vCPUs, summing to 8.2 h.", "VASP, OFR2 relaxation, with its SCF unconverged, 4 runs (20 atoms, 30 k-points, spin-polarised): 67 min to 3.4 h each on 32 vCPUs, summing to 7.1 h.", "VASP, OFR2 relaxation, with its SCF unconverged (10 atoms, 100 k-points, spin-polarised): 4.3 h on 16 vCPUs (Intel Xeon).", "VASP, check of an input that wasn't run, unfinished, 2 runs: 2 to 3 s each on 32 vCPUs.", "VASP, check of an input that wasn't run, unfinished, 3 runs: 1 to 2 s each on 16 vCPUs, summing to 5 s.", "VASP, OFR2 single point, with its SCF unconverged, 3 runs (20 atoms, spin-polarised): from 1.8 h (54 k-points) to 4.3 h (128 k-points) on 16 vCPUs (AMD EPYC), summing to 9.6 h.", "VASP, OFR2 relaxation, unfinished, 2 runs (20 atoms, spin-polarised): 10 h (64 k-points) and 10 h (60 k-points) on 32 vCPUs (AMD EPYC).", "Together these used 1627 vCPU-hours."]}}